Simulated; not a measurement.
{"fragment": "SiH3N(CH3)2", "formula": "SiC2H9N", "covered_by": "Ni*, 18 in the cell, or 15.6 a nm²", "face": "NiSi₂(111)", "about": "Part of a network of reactions for the thermal atomic layer deposition of NiSi2 on itself. The slab was cut from the crystal at rev-vdW-DF2's lattice (a = 5.437 Å), and is 10.9 Å thick, with its lowest 50% of atoms held and Si outermost. In rev-vdW-DF2 it had the lowest surface energy of 18 endings of 9 low-index faces that aren't polar, each in its smallest cell, at chemical potentials midway between those of the film's equilibria with its two neighbouring solids. In rev-vdW-DF2's tests of this slab with Cl, CO and an adatom, a finer k-mesh than the energies' moved an energy of adsorption by up to 0.02 eV (2.5%), a wider cell (where the site was the same) by 0.009 eV (1.1%), and more held layers by 0.01 eV (1.2%), where the percentages are of those energies' mean size.", "method": "Plane-wave PAW DFT in our DFT code. rev-vdW-DF2 made the structures and vibrations, from starts that learned potentials proposed, and r²SCAN+rVV10, optB88-vdW and RPBE are single points on those structures. optB88-vdW is close kin to rev-vdW-DF2, so their agreement shows little. RPBE has no dispersion, so it binds large fragments too weakly, to the slab and to each other. A star marks what is adsorbed. Energies are electronic, with no zero-point energy unless they say so. PET-MAD ran with D3 dispersion. The slab is Ni36Si72, with its lowest 54 atoms held, in a cell of 1.15 nm² by 30 Å, with a dipole correction. Its k-mesh is 2×2 shifted for structures and 3×3 shifted for energies, which are extrapolated from a Gaussian smearing of 0.2 eV. Each energy had a search for lower electronic states. rev-vdW-DF2's also tested for a magnet, and the other methods have spin only where it found one. But r²SCAN+rVV10, which favours magnets, was tried with spin on this layer in any case. In a bond or a structure the slab's atoms are marked (s) and the layer's (l), and z is from the slab's highest atom under the layer alone. Atoms count as bonded within 1.22 times the sum of their covalent radii plus 0.1 Å, and hollows of different stacking aren't told apart. Wavenumbers are with the slab held still, so by the reduced mass the stretch of a bond to one of its atoms is too low, by up to about half where that atom is much the lighter. The layer is held still too, so the stretch of a heavy atom's bond to one of its light atoms can be several times too low. The layer serves as the surface. Its atoms stay near their places in the lowest arrangement found in which all touch the slab, and none of the slab's moves by over about 1.8 Å. Each energy is taken against that layer alone. Whatever the equation names is added to the whole layer. Whether such a layer would form, or last at a process's temperature, isn't tested here.", "the_layer_alone_in_rev-vdW-DF2": {"copies_by_their_bonds": {"Ni to 3 Ni and 4 Si": 9, "Ni to 1 Ni and 3 Si": 9}, "contacts_of_bonding_length_between_copies": {"Ni–Ni": 27}, "it_rebuilds_the_face": "It moves atoms of the slab by up to about 1.4 Å."}, "known_errors": ["Against 9 binding energies of H, O and small molecules on Ru, Rh and Ir, derived from measurements, the mean absolute error was 0.33 eV (29% of the mean size) in rev-vdW-DF2, 0.49 (43%) in r²SCAN+rVV10, 0.33 (29%) in optB88-vdW and 0.29 (25%) in RPBE. In rev-vdW-DF2, all of them were too strong. RPBE's error is mostly that of NH₃ and two alkanes, which it binds too weakly or not at all. In rev-vdW-DF2, 7 differences between them of over 0.2 eV (0.61 on average) were 25% off, and 100% had the right sign. So rev-vdW-DF2 missed our pass mark (0.2 eV and 25%, with differences under 50% off and 85% right in sign). Trends between faces are barely tested. No measured case had a halogen, a precursor or a large ligand, or was on Mo or a compound.", "That check is of clean faces. Among spectators only two values were checked, water's binding among O on Ru and CO's barrier to burning among O on Rh (with 0.44 of a layer, against the measured 0.5), and the mean absolute error was 0.18 eV (20% of the mean size) in rev-vdW-DF2, 0.33 (37%) in r²SCAN+rVV10, 0.18 (21%) in optB88-vdW and 0.27 (30%) in RPBE. These are too few for a pass.", "A lower arrangement may exist. A fragment that is no step's reactant has seldom had such a start.", "Of 161 random states and tops on covered faces, a search twice as long from another seed found one lower by over 0.1 eV for 29 (18%), by 1.12 eV at most, and only a higher one for 25. It found one for 1 of the 2 that had none.", "In 14 random cases with no spin in the narrower cells, VASP's r²SCAN+rVV10 gave the saddles' heights over their two ends within 0.008 eV of this program's on average (1.0% of their mean size), and 0.04 eV at worst."], "search": "The learned potential PET-MAD relaxed 112 starts, and then 64 changes to the lowest. The starts brought the free molecule down onto the layer, and as that could bond its centre to the surface, 48 more were docked. Another learned potential relaxed the lowest again, with more starts. DFT relaxed 2 of the proposed structures.", "reaction": "SiH3N(CH3)2(g) → SiH3N(CH3)2*", "its_energy_eV": {"covered": {"rev-vdW-DF2": -2.37, "r²SCAN+rVV10": -2.79, "optB88-vdW": -2.2, "RPBE": -1.07, "range": "1.72 eV, 82% of their mean size (0.59 eV without RPBE)", "signs": "agree"}, "clean": {"rev-vdW-DF2": -0.93, "r²SCAN+rVV10": -1.06, "optB88-vdW": -0.97, "RPBE": 0.16}}, "rise_from_the_clean_face_eV": {"rev-vdW-DF2": -1.44, "r²SCAN+rVV10": -1.74, "optB88-vdW": -1.23, "RPBE": -1.23, "range": "0.51 eV, 36% of their mean size (0.51 eV without RPBE)", "signs": "agree"}, "in_rev-vdW-DF2": {"bonded": "N to 1 Ni; Si to 2 Ni and 1 Si; H to 1 Ni (×2)", "bonded_on_the_clean_face": "N to 1 Si", "bonds_to_the_slab_Å": {"N5–Ni(l)": [2.06], "Si10–Ni(l)": [2.34, 2.34], "Si10–Si(s)": [2.79], "H12–Ni(l)": [1.53], "H13–Ni(l)": [1.53]}, "own_bonds_Å": {"C1–N5": 1.49, "N5–C6": 1.49, "N5–Si10": 1.85, "Si10–H11": 1.51, "Si10–H12": 1.77, "Si10–H13": 1.77}, "bader_charge_e": -0.01, "bader_charges_e": {"C1": 0.29, "N5": -1.3, "C6": 0.29, "Si10": 2.04}, "work_function_eV": {"the_layer_alone": 4.96, "with_it": 4.41}, "wavenumbers_cm-1": "88 116 145 189 196 235 273 302 336 350 437 438 484 585 699 721 889 912 919 1001 1081 1097 1143 1201 1382 1407 1421 1433 1440 1449 1761 1768 2063 2897 2900 2977 2979 3018 3019", "structure_Å": "C1 0.00 0.00 3.29; H2 0.68 0.66 2.74; H3 -0.95 0.53 3.44; H4 0.44 -0.24 4.27; N5 -0.25 -1.24 2.51; C6 -1.20 -2.08 3.29; H7 -1.42 -3.00 2.75; H8 -0.77 -2.33 4.28; H9 -2.13 -1.52 3.44; Si10 1.32 -2.15 2.12; H11 1.93 -2.50 3.45; H12 2.34 -0.69 2.12; H13 0.57 -3.76 2.12; Ni(l) -1.00 -0.81 0.64; Si(s) 0.79 -1.85 -0.60; Ni(l) 2.59 -0.88 0.62; Ni(l) 0.86 -3.88 0.62"}, "notes": ["SiH3N(CH3)2* is bound differently on the clean face (N to 1 Si), so the two faces' values are of unlike states."], "run_times": ["a search for a fragment's layers with the learned potential PET-MAD (135 atoms): 3,081 s on 16 vCPUs (AMD EPYC).", "anneals by molecular dynamics, and relaxations with a learned potential, and not DFT (126 atoms): 50 s on one shared H100.", "relaxations with a learned potential, and not DFT, 2 runs (126 to 139 atoms): 1 to 35 s each on one shared H100.", "rev-vdW-DF2 relaxation of a slab in our DFT code, 5 runs (126 to 139 atoms): 175 to 294 s each on 16 vCPUs (AMD EPYC, Intel Xeon).", "rev-vdW-DF2 single point on a slab in our DFT code, with a search for lower electronic states, 5 runs (126 to 139 atoms): 41 to 895 s each on 16 vCPUs (AMD EPYC, Intel Xeon).", "a search for a fragment's poses with the learned potential PET-MAD (139 atoms): 1,723 s on 16 vCPUs (Intel Xeon).", "r²SCAN+rVV10 single point on a slab in our DFT code, with a search for lower electronic states, 2 runs (126 to 139 atoms): 354 to 452 s each on 16 vCPUs (Intel Xeon).", "optB88-vdW single point on a slab in our DFT code, with a search for lower electronic states, 2 runs (126 to 139 atoms): 110 to 241 s each on 16 vCPUs (Intel Xeon).", "RPBE single point on a slab in our DFT code, with a search for lower electronic states, 2 runs (126 to 139 atoms): 60 to 67 s each on 16 vCPUs (AMD EPYC).", "r²SCAN+rVV10 single point on a slab in our DFT code, with a search for lower electronic states, 2 runs (126 to 139 atoms): 489 to 729 s each on 32 vCPUs (AMD EPYC, Intel Xeon).", "rev-vdW-DF2 force constants of an adsorbate by finite differences in our DFT code, 3 runs (139 atoms): 586 to 1,168 s each on 16 vCPUs (AMD EPYC, Intel Xeon)."]}